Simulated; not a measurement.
{"formula": "BaHo2ZnO5", "space_group": "Pnma", "property": "the electronic and static permittivities, Born charges and optical vibrations at Γ", "method": {"name": "the dielectric response, starting from the crystal as relaxed in r²SCAN+D4", "program": "our DFT code", "run_in": "r²SCAN+D4", "as_run": ["Our DFT code calculated the response to a field by perturbation theory in r²SCAN, and the vibrations at Γ from displacements in r²SCAN+D4, for the relaxed crystal."], "by_quantity": ["birefringence: r²SCAN, of the electrons alone, at long wavelengths; in size", "electronic permittivity: r²SCAN", "refractive index: r²SCAN, of the electrons alone, at long wavelengths"], "in_general": "Perturbation theory gives the electronic permittivity and, except in most magnets, the Born charges. Where it can't take the ground state's functional, another stands in. Harmonic vibrations give the ions' part. Against measurements, r²SCAN's electronic permittivity was typically 5% off (HSE06's 2%), at worst 31% high or 66% low, and the top frequency 3%. Across 120 crystals, r²SCAN's static permittivity was typically 4% off below 20, and 21% above. Our DFT code gives the electrons' response and force constants. A repeat uses VASP. Our own scripts take slopes where runs give only forces or Berry phases, impose symmetry and sum rules, find the modes, and apply Gonze and Lee's formulas.", "caveats": ["Our PAW files hold the 4f electrons of Ho in the core, as those of a trivalent ion, so its 4f moments and levels are left out unless a method treats that shell by name."]}, "notes": ["Our DFT code calculated the response to a field by perturbation theory in r²SCAN, and the vibrations at Γ from displacements in r²SCAN+D4, for the relaxed crystal."], "structure": {"cell": {"a": 12.24, "b": 5.67, "c": 7.009}, "sites": [["Ba", "4c", 0.1003, 0.25, 0.0777], ["Ho", "4c", 0.2078, 0.25, 0.6209], ["Ho", "4c", 0.4255, 0.25, 0.9008], ["Zn", "4c", 0.3491, 0.25, 0.3091], ["O", "4c", 0.3989, 0.25, 0.5759], ["O", "8d", 0.0656, 0.5021, 0.6655], ["O", "8d", 0.2246, 0.0008, 0.3598]], "relaxed_in": "r²SCAN+D4", "starting_structure": "a measured one from the Crystallography Open Database"}, "values": {"electronic_permittivity": "4.21 (in r²SCAN)", "static_permittivity": 18.3, "refractive_index": "2.053 (in r²SCAN)", "birefringence": "0.02 (in r²SCAN)", "lowest_optical_vibration_at_Γ_in_cm⁻¹": 55, "highest_vibration_at_Γ_without_the_longitudinal_shift_in_cm⁻¹": 616, "highest_vibration_at_Γ_with_the_longitudinal_shift_in_cm⁻¹": 616}, "notes_on_the_results": {"notes": ["Electronic permittivity ε∞, with the ions held: 4.26 along a, 4.22 along b and 4.17 along c, with a mean of 4.21. Well below the gap and above the vibrations, the mean gives a refractive index of 2.053, and the birefringence is 0.020.", "Born charges in e, as means over directions, with their range over an element's sites: Ba +2.78, Ho +3.70 to +3.81, Zn +2.07, O −2.50 to −2.43.", "Static permittivity, with the ions free and the cell held: 17.4 along a, 19.8 along b and 17.6 along c, with a mean of 18.3. Of the 14.1 that the ions add to the mean, 1.93 comes from the vibration at 300 cm⁻¹ (kinetic energy 80% O and 14% Zn), 1.88 from that at 225 cm⁻¹ (91% O) and 1.87 from that at 279 cm⁻¹ (79% O and 13% Ho). The lowest vibration that adds 0.1 or more is at 75 cm⁻¹ (71% Ba and 25% Ho), and adds 0.15. The polar vibrations' mean frequency, weighted by what each adds and taken over inverse squares, is 170 cm⁻¹.", "Optical vibrations at Γ, without the longitudinal shift, run from 55 to 616 cm⁻¹, and number 105. The lowest one's kinetic energy is 53% Ho, 21% Ba and 18% O, and the highest one's 99% O. With the field that a long polar wave brings, the polar vibrations reach 614 cm⁻¹ at most, so the highest frequency is still the 616 of one that isn't polar."]}, "run_times": {"this_calculation": ["Our DFT code, r²SCAN+D4 finite-difference Γ-point phonons with their ground state (36 atoms, 24 k-points): 6.9 min on 16 vCPUs (AMD EPYC).", "Our DFT code, r²SCAN DFPT permittivity and Born charges with their ground state (36 atoms, 24 k-points, 96-point k-mesh for the field's response in a reduced basis): 3.2 min on 16 vCPUs (AMD EPYC).", "Together these used 2.7 vCPU-hours."]}}